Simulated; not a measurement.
{"formula": "CaCo4(TeO3)4Cl2", "space_group": "C2/c", "property": "refractive index and optical absorption", "method": {"name": "r²SCAN+U+rVV10 by independent particles, moved to HSE06's gap, without excitons, local fields, phonons or spin–orbit coupling", "program": "dft", "known_error": "We have no test on magnets, and in our tests on 54 other crystals with direct gaps over 1.2 eV, it missed the refractive index measured below the gap by 3% on average."}, "notes": ["In a magnet one shift for all transitions is crude, and those within an ion's own shell, which colour many such crystals, are missing. Local fields would lower the index and the absorption most for light polarised perpendicular to its layers. In our tests on four layered semiconductors, that index less the one within the layers was 0.2 to 0.6 too high, so a large birefringence may be half the real one, and a small one many times too small or of the wrong sign. If p, d or f levels of Te form a band edge, spin–orbit coupling mixes them, which can brighten a weak or forbidden transition, though not one that parity forbids.", "The onsets share the error of HSE06's gap. In our tests on 44 magnetic insulators of 3d metals, HSE06 missed the measured gap, mostly an edge of absorption, by 0.7 eV on average, and was usually too wide.", "Coordinates of k are in the reciprocal axes of the conventional cell.", "The remaining notes are on the crystal's structure and ground state.", "In our tests on oxides, the gap in r²SCAN with a U missed measured ones by 0.5 eV on average, and was about as often too wide as too narrow.", "r²SCAN+U+rVV10 can choose the wrong magnetic order, or give one to a crystal that really has none."], "structure": {"cell": {"a": 19.449, "b": 5.307, "c": 16.831, "beta": 124.7}, "sites": [["Ca", "4e", 0, 0.2291, 0.25], ["Co", "8f", 0.001, 0.274, 0.6134], ["Co", "8f", 0.0975, 0.2869, 0.4854], ["Te", "8f", 0.1266, 0.1925, 0.14], ["Te", "8f", 0.1529, 0.1981, 0.8789], ["Cl", "8f", 0.2463, 0.1866, 0.6073], ["O", "8f", 0.0378, 0.3491, 0.1369], ["O", "8f", 0.0729, 0.1105, 0.5756], ["O", "8f", 0.0827, 0.0079, 0.397], ["O", "8f", 0.0858, 0.4719, 0.8643], ["O", "8f", 0.0942, 0.1079, 0.7486], ["O", "8f", 0.1011, 0.3597, 0.0277]], "relaxed_in": "r²SCAN+U+rVV10 (U = 2.3 eV on Co)", "starting_structure": "a measured one from the Crystallography Open Database"}, "values": {"refractive_index_at_long_wavelengths": 2.01, "electronic_permittivity": 4.02, "refractive_index_at_589_nm": 2.06, "refractive_index_at_589_nm_by_polarisation": {"at 52° from a": 1.99, "at 17° from c": 2.09, "along b": 2.11}, "birefringence_at_long_wavelengths": 0.109, "birefringence_at_589_nm": 0.124, "abbe_number": 24, "onset_of_direct_absorption_at_1_per_μm_eV": 4.14, "onset_above_band_gap_eV": 0.18, "onset_of_direct_absorption_at_10_per_μm_eV": 4.6, "direct_absorption_at_589_nm_per_μm": 0, "efficiency_of_an_ideal_solar_cell_0.5_μm_thick_by_direct_absorption_percent": 0.0}, "ground_state": {"method": "r²SCAN+U+rVV10", "program": "dft", "energy_above_hull_meV_per_atom": 2, "magnetic_order": "ferrimagnetic"}, "notes_on_the_results": {"notes": ["Every transition is moved up by 0.85 eV, which makes the least direct gap 4.08 eV, as in HSE06. The band gap in HSE06 is 3.96 eV, and without phonons nothing is absorbed between the two.", "The transition across r²SCAN+U+rVV10's least direct gap, at the zone-boundary point k = (1, 0, 0), is forbidden or nearly so: its Kane energy 2|p|²/m is under 0.01 eV. The first transition at that point whose mean Kane energy is 1 eV or more lies 1.04 eV higher.", "The polarisations' onsets lie close together: their spread, from where one reaches 1 per μm to where all do, is 0.03 eV.", "Up to 11 eV, the mean ε₂, smoothed by 0.1 eV, has a peak of 5.0 at 6.5 eV.", "The remaining notes are on the crystal's structure and ground state.", "Its opposed Co moments are equal, as in an antiferromagnet, and it counts as ferrimagnetic only because no symmetry relates their sites."]}, "run_times": {"this_property": ["HSE06 single point with band energies (46 atoms, 10 k-points, bands at 6 k-points, spin-polarised): 2.4 min on 32 vCPUs (AMD EPYC).", "r²SCAN+U+rVV10 single point with independent-particle optics (46 atoms, 81 k-points, 425 bands, k·p interpolation between the k-points, spin-polarised): 4.4 min on 16 vCPUs (AMD EPYC).", "r²SCAN+U+rVV10 single point with independent-particle optics (46 atoms, 81 k-points, 1 k-point for the optics, 125 empty bands, spin-polarised): 8.4 min on 16 vCPUs (AMD EPYC).", "Together these used 4.7 vCPU-hours."]}}